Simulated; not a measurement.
{"formula": "Mg3AuGa3", "space_group": "C2/m", "property": "electric field gradients and quadrupole couplings", "method": {"name": "r²SCAN", "program": "dft", "known_error": "These runs use's own PAW data, which differ from the ground state's."}, "notes": ["The gradients are for atoms at rest. Vzz is the tensor's principal value of largest size. A coupling is the size of eQVzz/h, for the isotope's tabulated quadrupole moment Q (Stone, IAEA, INDC(NDS)-0833, 2021). A site's number counts its element's sites in the structure's order.", "Spin–orbit coupling is left out, which can move the gradients at and beside Au. In our tests it moved some heavy elements' by next to nothing, and Bi's in Bi₂Se₃ by over half."], "structure": {"cell": {"a": 9.852, "b": 3.69, "c": 15.073, "beta": 105}, "sites": [["Mg", "4i", -0.0016, 0, 0.3594], ["Mg", "4i", 0.1195, 0, 0.9266], ["Mg", "4i", 0.2374, 0, 0.2244], ["Au", "4i", 0.2803, 0, 0.634], ["Ga", "4i", 0.3611, 0, 0.4761], ["Ga", "4i", 0.3951, 0, 0.9275], ["Ga", "4i", 0.4892, 0, 0.7845]], "relaxed_in": "r²SCAN", "starting_structure": "a calculated one from the Alexandria database"}, "values": {"sites": {"Mg1": {"Vzz_1e21_V_per_m2": -1.47, "asymmetry": 0.43, "isotope": "25Mg", "quadrupole_coupling_size_MHz": 7.07, "highest_NQR_line_MHz": 2.05}, "Mg2": {"Vzz_1e21_V_per_m2": -0.99, "asymmetry": 0.62, "isotope": "25Mg", "quadrupole_coupling_size_MHz": 4.78, "highest_NQR_line_MHz": 1.35}, "Mg3": {"Vzz_1e21_V_per_m2": -0.81, "asymmetry": 0.11, "isotope": "25Mg", "quadrupole_coupling_size_MHz": 3.91, "highest_NQR_line_MHz": 1.17}, "Au": {"Vzz_1e21_V_per_m2": -19.0, "asymmetry": 0.72, "Vzz_axis": "towards a neighbouring Ga", "isotope": "197Au", "quadrupole_coupling_size_MHz": 252, "highest_NQR_line_MHz": 136}, "Ga1": {"Vzz_1e21_V_per_m2": -5.28, "asymmetry": 0.18, "isotope": "69Ga", "quadrupole_coupling_size_MHz": 21.8, "highest_NQR_line_MHz": 11.0}, "Ga2": {"Vzz_1e21_V_per_m2": 7.6, "asymmetry": 0.12, "isotope": "69Ga", "quadrupole_coupling_size_MHz": 31.4, "highest_NQR_line_MHz": 15.7}, "Ga3": {"Vzz_1e21_V_per_m2": 7.56, "asymmetry": 0.15, "isotope": "69Ga", "quadrupole_coupling_size_MHz": 31.2, "highest_NQR_line_MHz": 15.7}}}, "ground_state": {"method": "r²SCAN", "program": "dft", "energy_above_hull_meV_per_atom": 19, "magnetic_order": "none"}, "notes_on_the_results": {"notes": ["By Löwdin's projections in the DFT code, Au's d orbitals hold 9.66 electrons, and dxy + dx²−y² − (dxz + dyz)/2 − dz² is +0.06, with z along the axis of Vzz. These counts move charge from anions to cations, so they compare only between sites with like neighbours, and to about 0.03 electron. A positive imbalance makes Vzz more positive, but uneven p orbitals, which aren't counted, often outweigh it.", "The gradient at Au is less sure than the known error says. Those of linear gold(I) were 11 to 38% too small, and those of square-planar gold(III) up to 1.9 mm/s off, most of all where the measured one is near zero.", "At Mg1, Mg2, Mg3, Ga1, Ga2 and Ga3, a coarser mesh of k-points may change the gradient by up to a quarter, or by 0.04 × 10²¹ V/m² where it is small."]}, "run_times": {"this_property": ["r²SCAN single point with electric field gradients (14 atoms, 864 k-points): 39 s on 16 vCPUs (Intel Xeon).", "r²SCAN single point with electric field gradients on a coarser k-mesh as a check (14 atoms, 405 k-points): 59 s on 4 vCPUs (Intel Xeon).", "r²SCAN single point (14 atoms, 405 k-points): 24 s on 16 vCPUs (AMD EPYC).", "Together these used 21 vCPU-minutes."]}}